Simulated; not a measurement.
{"formula": "Sr4CaS5", "space_group": "I4/mmm", "property": "electronic permittivity and Born charges", "method": {"name": "HSE06 perturbation theory, with the ions held, on the structure from r²SCAN+rVV10", "program": "dft", "known_error": "In our tests of HSE06 on 19 crystals without moments, the electronic permittivity was typically 2% from the measured one, and at worst 35% too low."}, "notes": ["The indices and the reflectance, at normal incidence, hold well below the gap and above the vibrations, and the polarisability is by Clausius and Mossotti's relation. A single permittivity is a mean over directions, and the single index and the reflectance follow from the mean electronic permittivity. The principal indices are listed lowest first, and the birefringence is their spread.", "Tensors have x along a and y in the plane of a and b, and a Born tensor is that of the atom at its site's listed position, with a row for each direction of the field. An element's sites are numbered in the structure's order.", "The structure's stability wasn't tested in HSE06.", "The remaining notes are on the crystal's structure and ground state.", "The gap in r²SCAN+rVV10 is typically 20 to 30% too narrow, by our tests."], "caution": "Some of these results are doubtful; see the notes after them.", "structure": {"cell": {"a": 4.214, "c": 29.733}, "sites": [["Sr", "4e", 0, 0, 0.199], ["Sr", "4e", 0, 0, 0.4017], ["Ca", "2a", 0, 0, 0], ["S", "2b", 0, 0, 0.5], ["S", "4e", 0, 0, 0.0969], ["S", "4e", 0, 0, 0.3004]], "relaxed_in": "r²SCAN+rVV10", "starting_structure": "a calculated one from the Alexandria database"}, "values": {"electronic_permittivity": 4.26, "refractive_index": 2.06, "principal_refractive_indices": [2.064, 2.064, 2.064], "birefringence": 0.001, "reflectance_below_the_gap": 0.121, "electronic_polarisability_Å3_per_formula_unit": 32.8, "electronic_permittivity_tensor": [[4.26, 0, 0], [0, 4.26, 0], [0, 0, 4.26]], "born_charges_e": [{"site": "Sr1", "mean": 2.37}, {"site": "Sr2", "mean": 2.34}, {"site": "Ca", "mean": 2.34, "tensor": [[2.33, 0, 0], [0, 2.33, 0], [0, 0, 2.35]]}, {"site": "S1", "mean": -2.34, "tensor": [[-2.35, 0, 0], [0, -2.35, 0], [0, 0, -2.33]]}, {"site": "S2", "mean": -2.34, "tensor": [[-2.33, 0, 0], [0, -2.33, 0], [0, 0, -2.37]]}, {"site": "S3", "mean": -2.36, "tensor": [[-2.37, 0, 0], [0, -2.37, 0], [0, 0, -2.35]]}]}, "ground_state": {"method": "r²SCAN+rVV10", "program": "dft", "energy_above_hull_meV_per_atom": 15, "magnetic_order": "none"}, "notes_on_the_results": {"notes": ["Those differ slightly, which adds to the error of any difference between the runs, and can by itself fail a check.", "The field's k-mesh was a little too coarse. So HSE06's response is corrected by two thirds of the change that r²SCAN shows from that mesh to a converged one, since HSE06's electronic permittivity changed by about that share in our tests. Uncorrected, the mean electronic permittivity is 4.24."]}, "run_times": {"this_property": ["HSE06 single point (10 atoms, 25 k-points): 6 s on 16 vCPUs (AMD EPYC).", "HSE06 DFPT permittivity and Born charges with their ground state (10 atoms, 25 k-points): 6.2 min on 16 vCPUs (AMD EPYC).", "r²SCAN DFPT permittivity and Born charges with their ground state (10 atoms, 25 k-points): 49 s on 4 vCPUs (AMD EPYC).", "r²SCAN DFPT permittivity and Born charges with their ground state (10 atoms, 81 k-points, further k-points of its own for the field's response): 19 s on 16 vCPUs (AMD EPYC).", "Together these used 1.8 vCPU-hours."]}}